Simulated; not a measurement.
{"formula": "Ge3SeS2", "space_group": "P2_1/m", "property": "doping limits", "method": {"name": "r²SCAN+rVV10 supercells of the charged native defects, at one k-point, corrected for their size, and set against HSE06's band edges", "program": "VASP 6.6.1, with our DFT code for the band edges and the permittivity, and pydefect 0.10.1 for the correction", "known_error": "Where two crystals' limits differed by 0.75 eV or more, the one with the lower value had reached the higher measured carrier density in 26 of 26 p-type pairs, mostly against three oxides, and 36 of 47 n-type ones, and in wide gaps the limits can be too hopeful by 0.7 eV or more."}, "notes": ["The limits are from vacancies of Ge, Se and S; interstitial Ge, Se and S; the antisites S on Ge, Se on Ge, Ge on S and Ge on Se. Net charges are in brackets, with any spin. With its electrons paired, each is taken at its usual charges. Unpaired electrons are tried where one of those states has a level for them. A listed state needn't be the defect's stable one anywhere in the gap, and at a high charge may include carriers that the host traps beside it. The supercell has 72 atoms, and its images lie 11.6 Å apart. There, at one mean-value k-point, away from Γ, VASP relaxed 40 defect structures with PBEsol, and then, with r²SCAN+rVV10, each defect's best at each charge that it held. A relaxation stops, often at its first step in the second functional, once it is predicted to gain under 4 meV more in the first or 8 meV in the second, and that gain is counted. One that runs out of steps may have up to 50 meV left. The size correction (after Kumagai and Oba) uses a static permittivity of 18 to 32 by axis.", "A limit is the Fermi level at which the first of these native defects costs nothing, and says nothing of whether a dopant dissolves or is shallow."], "caution": "Some of these results are doubtful; see the notes after them.", "values": {"host_band_gap_eV": 0.9, "p_type_limit_above_valence_band_eV": -0.48, "n_type_limit_below_conduction_band_eV": 0.71, "growth_for_these_limits": "the only one that competing phases leave"}, "structure": {"cell": {"a": 5.785, "b": 3.664, "c": 12.435, "beta": 98.87}, "sites": [["Ge", "2e", 0.1215, 0.25, 0.1519], ["Ge", "2e", 0.255, 0.25, 0.4931], ["Ge", "2e", 0.3393, 0.25, 0.8312], ["Se", "2e", 0.5227, 0.25, 0.2841], ["S", "2e", 0.7333, 0.25, 0.9491], ["S", "2e", 0.9478, 0.25, 0.6117]], "relaxed_in": "r²SCAN+rVV10", "starting_structure": "a calculated one from the Alexandria database"}, "ground_state": {"method": "r²SCAN+rVV10", "program": "our DFT code", "energy_above_hull_meV_per_atom": 64, "magnetic_order": "none"}, "notes_on_the_results": {"notes": ["Aligned by the mean electrostatic potential, HSE06's valence-band top lies 0.14 eV below r²SCAN+rVV10's, and its conduction-band bottom 0.19 eV above r²SCAN+rVV10's, whose gap is 0.57 eV with the supercell's settings. The chemical potentials are bounded by the crystal's competing phases, calculated in our DFT code with r²SCAN+rVV10 at 0 K. Any lower form of its own formula is ignored. These energies put the crystal 64 meV per atom above its competing phases of other formulas, so it is taken as level with them, which narrows the chemical potentials' range or fixes them. No growth is in equilibrium with so unstable a crystal. Its own atoms' chemical potentials are on average 0.06 eV higher than those that are used, and one element's may be many times that, which could shift a limit either way.", "p-type limit: −0.48 eV, counted from the valence-band top into the gap, and so inside the band. Only with the Fermi level there would the S vacancy (2+) cost nothing. This is with chemical potentials, counted from the elements at 0 K, of 0.00 eV for Ge, −0.48 eV for Se and −0.60 eV for S, in equilibrium with elemental Ge, solid GeS₂ from the Materials Project and solid GeSe from Alexandria.", "In that growth, with the Fermi level at the valence-band top, the formation energies, in the order in which the donors would pin it, are 0.96 eV for the S vacancy (2+), 1.28 eV for interstitial Ge (2+), 1.72 eV for the Se vacancy (2+), 1.47 eV for the S vacancy (+, spin 1/2) and 1.59 eV for the Se vacancy (+, spin 1/2). Where a defect costs more at a greater charge, by these energies it never takes that charge with the Fermi level in the gap. Around the S vacancy (2+), its 3 nearest Ge (at first 2.44 to 2.51 Å away) move by 0.3 to 0.7 Å outwards.", "n-type limit: 0.71 eV, counted from the conduction-band bottom into the gap. With the Fermi level there, the Ge vacancy (2−) costs nothing. This is in the same growth.", "In that growth, with the Fermi level at the conduction-band bottom, the formation energies, in the order in which the acceptors would pin it, are −1.42 eV for the Ge vacancy (2−), 0.14 eV for the Se vacancy (2−), 0.26 eV for the S vacancy (2−), 0.31 eV for Ge on S (2−), 0.48 eV for Ge on Se (2−), 0.94 eV for interstitial S (2−), 1.27 eV for interstitial Se (2−), 0.95 eV for Ge on S (−, spin 1/2) and 1.12 eV for Ge on Se (−, spin 1/2). Around the Ge vacancy (2−), its 3 nearest S (at first 2.44 to 2.48 Å away) move by up to 0.3 Å outwards.", "Interstitial Ge (4+), interstitial Ge (3+), S on Ge (2+), S on Ge (+), Se on Ge (2+) and Se on Ge (+) are left out, since each doesn't hold that charge here, and takes electrons from the valence band or from distant atoms. Whether a defect holds a charge was tested only in PBEsol or r²SCAN, so a state that is left out might be held with the Fermi level between r²SCAN's band edge and HSE06's. The p-type limit lies beyond r²SCAN's own band edge, so such a state could pin the Fermi level sooner. A hole or an electron in a wide orbital that is made of a band's own states is taken to move with that band's edge from r²SCAN to HSE06. The formation energies above include that change, which is 0.27 eV for the Se vacancy (2+), 0.14 eV for the Se vacancy (+, spin 1/2), 0.14 eV for Ge on S (−, spin 1/2) and 0.14 eV for Ge on Se (−, spin 1/2).", "The remaining notes are on the crystal's structure and ground state.", "At its size, the gap in r²SCAN+rVV10 is typically 20 to 40% too narrow, by our tests, and can be under half the real one."]}, "run_times": {"this_property": ["Our DFT code, r²SCAN single point, 2 runs (12 atoms): 9 s (40 k-points) and 20 s (144 k-points) on 4 vCPUs (AMD EPYC).", "Our DFT code, r²SCAN single point with band energies (12 atoms, 100 k-points, bands at 148 k-points): 15 s on 16 vCPUs (AMD EPYC).", "Our DFT code, r²SCAN single point with band energies, 2 runs (12 atoms, 100 k-points): 17 s (bands at 22 k-points) and 17 s (bands at 30 k-points) on 4 vCPUs (AMD EPYC).", "Our DFT code, HSE06 single point with band energies (12 atoms, 70 k-points, bands at 6 k-points): 3.4 min on 16 vCPUs (AMD EPYC).", "Our DFT code, r²SCAN single point with band energies (12 atoms, 70 k-points, bands at 4 k-points): 19 s on 4 vCPUs (AMD EPYC).", "Our DFT code, r²SCAN DFPT Γ-point phonons, permittivity and Born charges with their ground state (12 atoms, 100 k-points, further k-points of its own for the field's response): 1.7 min on 16 vCPUs (AMD EPYC).", "pydefect, finite-size charge corrections, 54 runs: 2 to 4 s each on 4 vCPUs, summing to 2.5 min.", "Its runs, timed or not, include those on the perfect crystal, and any on an element, but not those behind its hull of competing phases."]}}